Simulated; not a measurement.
{"formula": "LiTi2O4", "space_group": "Fd-3m", "property": "a calculation that gave no result", "of": "the elastic constants, and the bulk, shear and Young's moduli, in a hybrid", "method": {"name": "small strains in a hybrid, starting from the crystal as relaxed in B3LYP", "program": "dft", "in_general": "The crystal is strained slightly along each independent direction, in the hybrid that relaxed it and its own magnetic order. Each cell's atoms are relaxed on a coarse k-mesh, and r²SCAN's change of stress on a fine one corrects for that, except in a magnetic or correlated insulator, or where a strain nearly closes r²SCAN's gap. The moduli are Hill's means at 0 K. The DFT code relaxes the crystal and each strained cell's atoms, and gives the stresses. Our own scripts combine them and fit the constants."}, "notes": ["Its times may leave out other runs that it had begun."], "structure": {"origin_choice": 2, "cell": {"a": 8.485}, "sites": [["Li", "8a", 0.125, 0.125, 0.125], ["Ti", "16d", 0.5, 0.5, 0.5], ["O", "32e", 0.2635, 0.2635, 0.2635]], "relaxed_in": "B3LYP", "starting_structure": "a measured one from the Crystallography Open Database"}, "notes_on_the_results": {"notes": ["The electrons did not reach self-consistency."]}, "run_times": {"this_calculation": ["B3LYP relaxation in a fixed cell for the elastic constants, 8 runs (14 atoms, 75 k-points, spin-polarised): from 3.0 min (2 steps) to 28 min (8 steps) on 16 vCPUs (AMD EPYC), summing to 1.8 h.", "B3LYP relaxation in a fixed cell for the elastic constants, unconverged (14 atoms, 75 k-points, spin-polarised, 27 steps): 94 min on 16 vCPUs (AMD EPYC).", "B3LYP single point for the elastic constants, with its SCF unconverged, 2 runs (14 atoms, 75 k-points, spin-polarised): 66 to 99 s each on 16 vCPUs (AMD EPYC).", "Together these used 55 vCPU-hours."]}}